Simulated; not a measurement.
{"material": "AlN with Sr on 8.33% of the cation sites and Ti on 8.33% of the cation sites, stress-free", "wanted": "its permittivity, stiffness and piezoelectric constants", "series": ["AlN with 4 X on cation sites and 4 Ti on cation sites, in a cell of 48 formula units, stress-free: the element X changes", "AlN with n Sr on cation sites and n Ti on cation sites, in a cell of 48 formula units, stress-free: the number n changes", "AlN with 4 Sr on cation sites and 4 X on cation sites, in a cell of 48 formula units, stress-free: the element X changes"], "method": "Plane-wave PAW DFT in our DFT code, at 0 K, in a neutral periodic cell of 48 formula units, Al40Sr4Ti4N48, with a smooth cutoff centred at 570 eV (510 in HSE06). Structures were searched with the learned potential PET-MAD, and relaxed on the forces of r²SCAN+rVV10. The cations are in one fixed quasi-random arrangement. The cell's a and c are relaxed, and it keeps its hexagonal shape. Values in r²SCAN, PBEsol, LDA and HSE06 are each relaxed again in that functional, on its own lattice. Gaps are between the last filled and the first empty level on four k-points that include Γ, after a search for lower electronic states. Optical permittivities and Born charges are by perturbation theory, on k-points that our DFT code refines. The ions' harmonic response, the stiffness and the Berry phases are by finite differences on the k-point (¼, ¼, ¼), and in HSE06 on those four points.", "definitions": "Permittivities are relative and at fixed strain, stiffnesses are at fixed field, and piezoelectric constants are the proper ones. All are those of one domain, with no part from moving walls, hopping defects or a change of phase. Axis 3 is c, from a cation to the anion that it bonds along c, and the tensors are averaged about it. d33f = e33/C33 and e31f = e31 − e33·C13/C33 are a clamped film's, kt² = e33²/(e33² + ε₀·ε33·C33), and the sound speed is the longitudinal one at open circuit. The effective polar frequency is that at which one vibration with all the Born charges' strength would give the ions' part of the permittivity. The shifts are means along axis 3, for a field or a strain along it, and linearity is tested only there. Coordinations are Hoppe's effective ones.", "known_errors": ["Mean errors of r²SCAN+rVV10 against measurements at room temperature, with marks that were set beforehand: undoped wurtzites' stiffness, 5% on 15 values (mark 10%); undoped wurtzites' piezoelectric constants, 17% on 6 values (mark 20%); undoped wurtzites' static permittivity, 8% on 5 values (mark 15%); AlScN's stiffness, 5% on 14 values (mark 10%) and 8% on 6 changes with doping (mark 50%); AlScN's piezoelectric constants e, 10% on 11 values (mark 20%) and 22% on 2 changes with doping (mark 50%); AlScN's piezoelectric constants d, 13% on 7 values (mark 30%); d33 in wurtzite alloys other than AlScN, 57% on 4 values (mark 30%), which misses; their gain in d33, 37% on 6 changes with doping (mark 50%); AlN alloys' coupling, 36% on 7 values (mark 30%) and 65% on 2 changes with doping (mark 50%), which misses; AlN alloys' sound speed, 6% on 5 values (mark 7%) and 20% on 3 changes with doping (mark 50%); AlN alloys' static permittivity, 19% on 8 values (mark 20%); wurtzites' optical permittivity, 12% on 11 values (mark 10%) and 37% on 5 changes with doping (mark 50%), which misses.", "For AlN and its alloys alone, the sizes were off by these amounts: static permittivity −35 to +15% (9 values); constants e −13 to +24% (14 values); constants d −22 to +28% (9 values); coupling −4 to +94% (7 values); stiffness −16 to +14% (19 values); optical permittivity −6 to −3% (3 values).", "Most alloys' measured values are films' or resonators', and laboratories differ by up to about half, so that error may not all be the method's. Strained films, GaN's piezoelectric constants and hosts other than AlN, GaN and ZnO weren't checked against measurements.", "Against denser k-meshes, in three alloys, the semilocal permittivities, stiffnesses and e33 moved by 0.2% at most, and the shears' e by under 2%.", "In 8 polar cells VASP, along our DFT code's patterns of shifts, differed on average by 12.6% in the ions' part of ε33, 1.2% in e33 and 0.3% in C33.", "In 12 nitride alloys, the standard deviation between two or three quasi-random arrangements was 0 to 8% in e33, 1 to 12% in d33f and 0 to 5% in ε33."], "phases": {"wurtzite": {"static_permittivity_33": {"r²SCAN+rVV10": 12.02, "r²SCAN": 12.09, "PBEsol": 12.88, "LDA": 12.59, "HSE06": 11.95}, "static_permittivity_11": {"r²SCAN+rVV10": 9.39, "r²SCAN": 9.42, "PBEsol": 10.04, "LDA": 9.84, "HSE06": 9.25}, "optical_permittivity_33": {"r²SCAN+rVV10": 5.08, "r²SCAN": 5.06, "PBEsol": 5.59, "LDA": 5.51, "HSE06": 4.85}, "optical_permittivity_11": {"r²SCAN+rVV10": 4.83, "r²SCAN": 4.81, "PBEsol": 5.29, "LDA": 5.22, "HSE06": 4.62}, "e33_C_per_m2": {"r²SCAN+rVV10": 1.49, "r²SCAN": 1.43, "PBEsol": 1.6, "LDA": 1.68, "HSE06": 1.48}, "e31_C_per_m2": {"r²SCAN+rVV10": -0.48, "r²SCAN": -0.46, "PBEsol": -0.52, "LDA": -0.55, "HSE06": -0.47}, "e15_C_per_m2": {"r²SCAN+rVV10": -0.36, "r²SCAN": -0.34, "PBEsol": -0.38, "LDA": -0.4, "HSE06": -0.35}, "d33_pm_per_V": {"r²SCAN+rVV10": 7.0, "r²SCAN": 6.7, "PBEsol": 8.5, "LDA": 8.6, "HSE06": 7.0}, "d31_pm_per_V": {"r²SCAN+rVV10": -2.8, "r²SCAN": -2.6, "PBEsol": -3.4, "LDA": -3.4, "HSE06": -2.8}, "d15_pm_per_V": {"r²SCAN+rVV10": -3.7, "r²SCAN": -3.5, "PBEsol": -4.2, "LDA": -4.3, "HSE06": -3.5}, "d33f_pm_per_V": {"r²SCAN+rVV10": 4.94, "r²SCAN": 4.76, "PBEsol": 5.78, "LDA": 5.8, "HSE06": 4.95}, "e31f_C_per_m2": {"r²SCAN+rVV10": -1.04, "r²SCAN": -0.99, "PBEsol": -1.17, "LDA": -1.24, "HSE06": -1.03}, "thickness_coupling_kt2_percent": {"r²SCAN+rVV10": 6.5, "r²SCAN": 6.0, "PBEsol": 7.5, "LDA": 8.0, "HSE06": 6.5}, "C33_GPa": {"r²SCAN+rVV10": 301, "r²SCAN": 301, "PBEsol": 277, "LDA": 289, "HSE06": 300}, "C11_GPa": {"r²SCAN+rVV10": 323, "r²SCAN": 322, "PBEsol": 302, "LDA": 316, "HSE06": 324}, "C12_GPa": {"r²SCAN+rVV10": 136, "r²SCAN": 133, "PBEsol": 132, "LDA": 140, "HSE06": 136}, "C13_GPa": {"r²SCAN+rVV10": 113, "r²SCAN": 111, "PBEsol": 111, "LDA": 118, "HSE06": 114}, "C44_GPa": {"r²SCAN+rVV10": 97, "r²SCAN": 98, "PBEsol": 89, "LDA": 93, "HSE06": 99}, "sound_speed_along_c_km_per_s": {"r²SCAN+rVV10": 9.53, "r²SCAN": 9.51, "PBEsol": 9.19, "LDA": 9.31, "HSE06": 9.5}, "gap_eV": {"r²SCAN+rVV10": 1.87, "r²SCAN": 1.87, "PBEsol": 1.62, "LDA": 1.6, "HSE06": 2.92}, "lattice_constants_A": {"r²SCAN+rVV10": [3.193, 5.062], "r²SCAN": [3.197, 5.071], "PBEsol": [3.199, 5.062], "LDA": [3.174, 5.02], "HSE06": [3.193, 5.057]}, "what_explains_them_in_r²SCAN+rVV10": {"c_over_a": 1.586, "mean_u": 0.3843, "least_and_most_buckling_of_a_column_A": [0.27, 0.7], "volume_per_cation_site_A3": 22.34, "density_g_per_cm3": 3.551, "by_element": {"Al": {"coordination": 3.9, "bond_A": 1.9, "bader_charge_e": 2.49, "born_charge_11_33_e": [2.59, 2.74], "shift_against_N_pm_per_MV_per_cm": 0.3, "shift_against_N_pm_per_percent_of_strain": 0.88}, "Sr": {"coordination": 4.1, "bond_A": 2.364, "bader_charge_e": 1.41, "born_charge_11_33_e": [2.32, 2.49], "shift_against_N_pm_per_MV_per_cm": 0.12, "shift_against_N_pm_per_percent_of_strain": 2.03}, "Ti": {"coordination": 4.0, "bond_A": 1.945, "bader_charge_e": 2.05, "born_charge_11_33_e": [3.51, 3.91], "shift_against_N_pm_per_MV_per_cm": 0.33, "shift_against_N_pm_per_percent_of_strain": 1.32}, "N": {"coordination": 3.7, "bond_A": 1.907, "bader_charge_e": -2.36, "born_charge_11_33_e": [-2.65, -2.81]}}, "largest_shear_stress_that_the_held_shape_leaves_GPa": 0.6, "effective_polar_frequency_11_33_per_cm": [601, 518], "ions'_part_of_the_permittivity_33": {"linear": 6.94, "between fields of ±1 MV/cm": 6.95}, "with_the_ions_clamped": {"e33_C_per_m2": -0.52, "C33_GPa": 419}, "ions'_part_of_e33_C_per_m2": {"linear": 2.0, "between strains of ±0.5%": 2.0}}, "second_code": {"method": "VASP 6.6.1, in r²SCAN+rVV10 at 600 eV on a shifted 2×2×2 k-mesh, from its own forces, stresses and Berry phases at our DFT code's structure, with the ions free only along our DFT code's patterns of shifts", "ions'_part_of_the_permittivity_33": {"our DFT code": 6.94, "VASP": 6.82}, "e33_C_per_m2": {"our DFT code": 1.49, "VASP": 1.5}, "C33_GPa": {"our DFT code": 301, "VASP": 302}}}}, "changes": {"from": "AlN, stress-free", "the wurtzite phase's static permittivity along c": {"r²SCAN+rVV10": 2.87, "r²SCAN": 2.92, "PBEsol": 3.09, "LDA": 3.06, "HSE06": 2.8, "methods_agree_on_the_sign": "yes"}, "the wurtzite phase's e33, in C/m²": {"r²SCAN+rVV10": -0.02, "r²SCAN": -0.03, "PBEsol": 0.01, "LDA": 0.04, "HSE06": -0.05, "methods_agree_on_the_sign": "no"}, "the wurtzite phase's d33 with its plane clamped, in pm/V": {"r²SCAN+rVV10": 1.02, "r²SCAN": 0.95, "PBEsol": 1.3, "LDA": 1.37, "HSE06": 0.93, "methods_agree_on_the_sign": "yes"}, "the wurtzite phase's thickness coupling kt², in %": {"r²SCAN+rVV10": -0.3, "r²SCAN": -0.4, "PBEsol": -0.1, "LDA": 0.1, "HSE06": -0.6, "methods_agree_on_the_sign": "too close to tell"}, "the wurtzite phase's C33, in GPa": {"r²SCAN+rVV10": -83, "r²SCAN": -83, "PBEsol": -77, "LDA": -82, "HSE06": -81, "methods_agree_on_the_sign": "yes"}}, "r²SCAN+rVV10_structure_of_the_wurtzite_phase": {"cell_A": [[9.578, 0.0, 0.0], [0.0, 11.059, 0.0], [0.0, 0.0, 10.125]], "fractional_positions": {"Al": "0.0011 0.9979 0.9995; 0.1642 0.2479 0.9950; 0.0004 0.1640 0.2473; 0.1570 0.4064 0.2525; 0.9964 0.9983 0.5006; 0.1611 0.2556 0.4983; 0.9963 0.1660 0.7472; 0.1594 0.4077 0.7438; 0.0063 0.5015 0.9939; 0.1597 0.7522 0.0119; 0.9981 0.6665 0.2567; 0.1599 0.9219 0.2488; 0.9955 0.5022 0.5059; 0.1537 0.7542 0.4981; 0.9978 0.6694 0.7483; 0.1561 0.9168 0.7592; 0.3304 0.9934 0.9898; 0.5010 0.2576 0.0085; 0.3311 0.1727 0.2411; 0.5047 0.4089 0.2452; 0.5002 0.2511 0.4912; 0.3321 0.1567 0.7575; 0.3266 0.4942 0.0271; 0.5011 0.7447 0.0102; 0.5058 0.9240 0.2584; 0.5090 0.7521 0.4987; 0.5008 0.9109 0.7540; 0.8313 0.2595 0.9888; 0.6684 0.1626 0.2595; 0.6715 0.9967 0.5037; 0.8359 0.2471 0.4995; 0.6648 0.1673 0.7366; 0.8387 0.4204 0.7489; 0.6702 0.5032 0.0041; 0.8424 0.7482 0.9947; 0.8362 0.9214 0.2601; 0.6759 0.5019 0.4999; 0.8378 0.7526 0.5051; 0.6782 0.6721 0.7465; 0.8426 0.9141 0.7469", "Sr": "0.3300 0.0139 0.5035; 0.5026 0.4044 0.7554; 0.3308 0.6630 0.7637; 0.6684 0.0105 0.9875", "Ti": "0.3282 0.6697 0.2353; 0.3270 0.4916 0.4736; 0.8391 0.4139 0.2469; 0.6743 0.6711 0.2508", "N": "0.9955 0.0030 0.1879; 0.1593 0.2493 0.1815; 0.9996 0.1653 0.4373; 0.1415 0.4151 0.4341; 0.0001 0.0057 0.6889; 0.1642 0.2430 0.6910; 0.9949 0.1673 0.9380; 0.1719 0.4163 0.9387; 0.0038 0.5022 0.1864; 0.1554 0.7529 0.1991; 0.9935 0.6613 0.4414; 0.1353 0.9057 0.4267; 0.0028 0.5002 0.6941; 0.1386 0.7652 0.6809; 0.0070 0.6629 0.9410; 0.1621 0.9129 0.9519; 0.3335 0.0009 0.1953; 0.5078 0.2436 0.1938; 0.3275 0.2146 0.4172; 0.5180 0.4186 0.4379; 0.3269 0.9913 0.7355; 0.4904 0.2091 0.6670; 0.3364 0.1707 0.9480; 0.4964 0.4270 0.9945; 0.3265 0.4901 0.2200; 0.5070 0.7545 0.1999; 0.3320 0.6734 0.4363; 0.5253 0.9056 0.4375; 0.3023 0.4786 0.6474; 0.5295 0.7579 0.6789; 0.3281 0.6607 0.0099; 0.4751 0.8909 0.9375; 0.6726 0.0011 0.2187; 0.8322 0.2485 0.1861; 0.6713 0.1672 0.4451; 0.8364 0.4141 0.4358; 0.6733 0.9982 0.7010; 0.8355 0.2551 0.6861; 0.6603 0.2155 0.9155; 0.8383 0.4255 0.9430; 0.6728 0.5015 0.1964; 0.8398 0.7534 0.1907; 0.6754 0.6652 0.4363; 0.8351 0.9150 0.4483; 0.6976 0.5152 0.6805; 0.8384 0.7512 0.6905; 0.6689 0.6662 0.9458; 0.8653 0.8998 0.9287"}}, "run_times": ["one phase's search with PET-MAD, and its r²SCAN+rVV10 relaxations in our DFT code, 2 runs (96 atoms): 178 to 190 s each on 8 vCPUs (AMD EPYC, Intel Xeon).", "r²SCAN+rVV10 relaxations and responses to fields and strains, for 1 phase, in our DFT code (96 atoms): 1,184 s on 16 vCPUs (Intel Xeon).", "the phases relaxed again in r²SCAN, in our DFT code, with steps from PET-MAD (96 atoms): 78 s on 8 vCPUs (Intel Xeon).", "r²SCAN relaxations and responses to fields and strains, for 1 phase, in our DFT code (96 atoms): 1,116 s on 16 vCPUs (Intel Xeon).", "the phases relaxed again in PBEsol, in our DFT code, with steps from PET-MAD (96 atoms): 28 s on 8 vCPUs (Intel Xeon).", "PBEsol relaxations and responses to fields and strains, for 1 phase, in our DFT code (96 atoms): 464 s on 16 vCPUs (AMD EPYC).", "the phases relaxed again in LDA, in our DFT code, with steps from PET-MAD (96 atoms): 36 s on 8 vCPUs (Intel Xeon).", "LDA relaxations and responses to fields and strains, for 1 phase, in our DFT code (96 atoms): 336 s on 16 vCPUs (AMD EPYC).", "HSE06 relaxations and responses to fields and strains, for 1 phase, in our DFT code (96 atoms): 6,014 s on 16 vCPUs (Intel Xeon)."]}